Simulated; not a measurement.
{"formula": "Ba3In3Al", "space_group": "C2/m", "property": "Bader charges", "method": {"name": "r²SCAN, with Bader's analysis of the density", "program": "our DFT code", "known_error": "In our tests on over 100 crystals, our DFT code's and VASP's mean charges of an element differed by 0.01 e in the median, and by about 0.3 e at most, in perchlorates, where our DFT code's match a calculation with all the electrons."}, "notes": ["Sites are numbered by element in the order of the structure's list, and are given only where an element's atoms differ by 0.05 e or more.", "A Bader charge is not an oxidation state: in a salt it's usually smaller, and in an alloy it also counts how the atoms share the space.", "Our own script averages the atoms' charges, and gives any maximum of the density on a bond between two like atoms of a non-metal or metalloid to those atoms.", "Electrons between the atoms, as in an electride, count as an atom's unless the density has a maximum there."], "structure": {"cell": {"a": 13.325, "b": 4.742, "c": 17.292, "beta": 109.36}, "sites": [["Ba", "4i", 0.0178, 0, 0.3936], ["Ba", "4i", 0.11, 0, 0.9203], ["Ba", "4i", 0.2437, 0, 0.2365], ["In", "4i", 0.3221, 0, 0.4598], ["In", "4i", 0.3988, 0, 0.9217], ["In", "4i", 0.4633, 0, 0.7628], ["Al", "4i", 0.2834, 0, 0.6141]], "relaxed_in": "r²SCAN", "starting_structure": "a calculated one from the Alexandria database"}, "values": {"mean_charges_e": {"Ba": 1.15, "In": -1.1, "Al": -0.14}, "charges_of_unlike_sites_e": {"In1": -0.97, "In2": -1.14, "In3": -1.2}, "mean_basin_volumes_Å3": {"Ba": 33.2, "In": 43.9, "Al": 26.3}}, "ground_state": {"method": "r²SCAN", "program": "our DFT code", "energy_above_hull_meV_per_atom": 28, "magnetic_order": "none"}, "run_times": {"this_property": ["Our DFT code, r²SCAN single point with Bader charges (14 atoms, 225 k-points): 24 s on 16 vCPUs (AMD EPYC)."]}}